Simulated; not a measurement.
{"formula": "Bi2TeS2", "space_group": "R3m", "property": "lattice thermal conductivity", "of": {"temperature_K": 300}, "method": {"name": "the phonons' Boltzmann equation with three-phonon, four-phonon and isotope scattering, and wave-like tunnelling between branches, on forces from r²SCAN+rVV10", "program": "The DFT code, phono3py 4.13 and FourPhonon 1.3, with our own scripts for the force constants", "known_error": "In our test of r²SCAN+rVV10 near 300 K on 14 crystals of layers or chains, and none of molecules, it was typically a factor of 1.4 from the measured value, and mostly too high."}, "notes": ["Te and S are ordered here on sites with like surroundings, over which a real sample may mix them at random. The conductivity is the ordered model's. Scattering by disorder is left out, so the disordered alloy's may be several times lower, above all where it mixes unlike masses.", "The conductivity is a mean over directions, for the perfect lattice as it is at 0 K, whether or not that survives to this temperature.", "The force constants were fitted to the forces in 166 randomly displaced supercells, with Born charges found by perturbation theory with r²SCAN.", "Across weak bonds the value is the least sure: in three layered crystals, other random supercells moved it by 11 to 24%, and the ratio of the best direction to the worst by up to 37%.", "The strongest bonds set the cubic forces' share, which says little of a loosely held atom.", "The carriers' medians are weighted by the heat that each mode carries, and that of the free path needn't be the product of the other two. These medians follow whichever modes still carry the heat, so more scattering can raise them.", "The carriers' speed along a direction is only its part that way, and the figures that name no direction are of the mean.", "Branches are counted from the lowest at each wavevector.", "The phonons' mesh has 2,601 wavevectors, and a listed mode's share of the heat is that of all its equivalent wavevectors together. The modes nearest Γ also stand for the longer waves that the mesh misses, so their shares, and those of the lowest frequencies, depend on the mesh.", "Tunnelling between branches is in the conductivity, and is left out of the shares of the heat and of the medians.", "The grains' walls are taken to scatter every phonon. The values by axis within one grain have the bulk crystal's tunnelling.", "An element's sites are numbered in the order in which the structure lists them.", "Wavevectors q are in the reciprocal axes of the conventional cell.", "The vibrations are calculated without spin–orbit coupling, which can shift them with such heavy atoms.", "The remaining notes are on the crystal's structure and ground state.", "The ground state's two gaps alone don't show whether spin–orbit coupling has inverted the bands.", "Without spin–orbit coupling, the gap in r²SCAN+rVV10 of a compound of Pb, Bi or Po can be far wider than the real one, as it is in PbTe and Bi₂Te₃.", "With spin–orbit coupling a gap in r²SCAN+rVV10 is usually too narrow, unless the bands are inverted, so it needn't be nearer the real one than the gap without."], "caution": "Some of these results are doubtful; see the notes after them.", "values": {"conductivity_W_per_m_K": 1.7, "conductivity_by_axis_W_per_m_K": {"a": 2.1, "b": 2.1, "c": 0.83}, "isotopically_pure_conductivity_W_per_m_K": 1.7, "conductivity_in_100_nm_grains_W_per_m_K": 1.2, "conductivity_by_axis_within_one_100_nm_grain_W_per_m_K": {"a": 1.6, "b": 1.6, "c": 0.35}, "frequency_below_which_heat_is_carried_in_100_nm_grains_cm-1": {"50%": 35, "90%": 104}, "percent_of_heat_by_the_lowest_three_branches_in_100_nm_grains": 69, "lattice_thermal_diffusivity_mm2_per_s": 1.2, "isochoric_heat_capacity_MJ_per_m3_K": 1.39, "heat_carriers": {"median_free_path_nm": 41, "median_speed_km_per_s": 1.4, "median_lifetime_ps": 23, "percent_of_heat_capacity_that_carries_half_the_heat": 0.79}, "heat_carriers_along_the_best_direction": {"median_speed_km_per_s": 1.2, "median_lifetime_ps": 18, "percent_of_heat_capacity_that_carries_half_the_heat": 0.69}, "heat_carriers_along_the_worst_direction": {"median_speed_km_per_s": 1.4, "median_lifetime_ps": 120, "percent_of_heat_capacity_that_carries_half_the_heat": 0.04}, "frequency_below_which_heat_is_carried_cm-1": {"50%": 23, "90%": 73}, "percent_of_heat_by_frequency_cm-1": {"0 to 20": 39, "20 to 40": 33, "40 to 60": 15, "60 to 80": 5, "80 to 100": 1, "100 to 120": 2, "over 120": 5}, "percent_of_heat_by_branch": {"1": 28, "2": 24, "3": 28, "4": 5, "5": 6, "6": 2, "7 to 15": 7}, "modes_that_carry_the_most_heat": [{"branch": 3, "at": "q = (0, 0, 1/3)", "equivalent_wavevectors": 2, "frequency_cm-1": 9, "speed_km_per_s": 2.3, "lifetime_ps": 420, "percent_of_heat": 4.3}, {"branch": 3, "at": "q = (1/17, 0, 0)", "equivalent_wavevectors": 6, "frequency_cm-1": 19, "speed_km_per_s": 3.4, "lifetime_ps": 36, "percent_of_heat": 3.5}, {"branch": 1, "at": "q = (1/17, 0, 0)", "equivalent_wavevectors": 6, "frequency_cm-1": 9, "speed_km_per_s": 1.7, "lifetime_ps": 130, "percent_of_heat": 3.1}, {"branch": 1, "at": "q = (0, 1/17, 1/3)", "equivalent_wavevectors": 6, "frequency_cm-1": 10, "speed_km_per_s": 1.4, "lifetime_ps": 210, "percent_of_heat": 2.8}, {"branch": 3, "at": "q = (1/17, 0, 1/3)", "equivalent_wavevectors": 6, "frequency_cm-1": 19, "speed_km_per_s": 3.0, "lifetime_ps": 45, "percent_of_heat": 2.8}, {"branch": 3, "at": "q = (0, 1/17, 1/3)", "equivalent_wavevectors": 6, "frequency_cm-1": 21, "speed_km_per_s": 3.1, "lifetime_ps": 39, "percent_of_heat": 2.6}, {"branch": 2, "at": "q = (1/17, 0, 0)", "equivalent_wavevectors": 6, "frequency_cm-1": 11, "speed_km_per_s": 2.0, "lifetime_ps": 65, "percent_of_heat": 2.2}, {"branch": 1, "at": "q = (1/17, 1/17, 1/3)", "equivalent_wavevectors": 12, "frequency_cm-1": 15, "speed_km_per_s": 1.5, "lifetime_ps": 77, "percent_of_heat": 1.9}], "heat_capacity_weighted_anharmonic_linewidth_percent_of_frequency": 4.6, "cubic_forces_at_classical_thermal_displacements_percent_of_harmonic": 19, "four_phonon_percent_of_heat_carrying_phonons_scattering": 8, "tunnelling_percent_of_conductivity": 10}, "structure": {"cell": {"a": 4.135, "c": 29.173}, "sites": [["Bi", "3a", 0, 0, 0], ["Bi", "3a", 0, 0, 0.2097], ["Te", "3a", 0, 0, 0.3957], ["S", "3a", 0, 0, 0.6035], ["S", "3a", 0, 0, 0.829]], "relaxed_in": "r²SCAN+rVV10", "starting_structure": "a calculated one, made by putting other elements into a structure from the Materials Project or the Crystallography Open Database and relaxing it with the learned potential PET-OMat"}, "ground_state": {"method": "r²SCAN+rVV10", "program": "dft", "energy_above_hull_meV_per_atom": 21, "magnetic_order": "none"}, "notes_on_the_results": {"notes": ["The conductivity would be 9% higher without four-phonon scattering, and 1% lower in the relaxation-time approximation.", "Our own correction for the longest sound waves, which phono3py's mesh samples poorly, gives 10% of the conductivity.", "Tunnelling isn't calculated again for the mean values without four-phonon scattering, with one isotope of each element and in grains, but is held at 0.17 W/(m K).", "By the fitted force constants, the lowest optical mode at Γ is 37 cm⁻¹, moving the atoms mostly perpendicular to c, with 84% of its kinetic energy on Bi (56% on Bi2 and 28% on Bi1) and 13% on Te; and the lowest mode of the waves that double the cell, at q = (0, 0, 3/2), is 15 cm⁻¹, moving the atoms mostly perpendicular to c, with 74% of its kinetic energy on Bi (39% on Bi1 and 35% on Bi2) and 19% on Te. Under 40 cm⁻¹ the fit can be off by tens of cm⁻¹, and can hide a weak instability.", "At 300 K its phonons are strongly damped. Heat then also shifts their frequencies, which is left out, and can change the value by a third or more.", "A separate calculation of its harmonic spectrum, by frozen waves, found no imaginary mode at its own wavevectors."]}, "run_times": {"this_property": ["Drawing of randomly displaced supercells: 1 s on 4 vCPUs (Intel Xeon).", "r²SCAN+rVV10 single point, 88 runs: from 8 s (30 atoms, 8 k-points) to 36 s (30 atoms, 24 k-points) on 16 vCPUs, summing to 18 min.", "r²SCAN+rVV10 single point, 82 runs: from 11 s (20 atoms, 2×2×2 k-mesh) to 28 s (20 atoms, 16 k-points) on 4 vCPUs (AMD EPYC), summing to 27 min.", "r²SCAN DFPT permittivity and Born charges with their ground state (5 atoms, 200 k-points, 675-point k-mesh for the density and further k-points of its own for the field's response): 26 s on 16 vCPUs (AMD EPYC).", "phono3py and FourPhonon, phonon Boltzmann transport with three-phonon scattering and randomly sampled four-phonon processes, after a fit of force constants to given forces (5 atoms, 2,601 three-phonon q-points): 4.5 min on 16 vCPUs (AMD EPYC).", "Together these used 7.9 vCPU-hours."]}}